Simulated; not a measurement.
{"formula": "Ca3MnI8", "space_group": "R-3m", "property": "magnetocrystalline anisotropy and orbital moments", "method": {"name": "r²SCAN with spin–orbit coupling, in the projected form, by second variation", "program": "dft", "known_error": "On insulators with first-row d³ or high-spin d⁵ ions in our tests, it missed the measured anisotropy by up to 0.35 meV per magnetic atom. On eight of those in the DFT code, second variation missed by up to 0.13 meV, which was half of that crystal's measured value, and gave the wrong sign for one with a tiny anisotropy. r²SCAN has no unique form for spins that can tilt. On 60 random magnets with small cells, in the DFT code but with older PAW data and coarser k-meshes, the spin–orbit part in its multicollinear form, which we trust less, differed from the projected form's by a median of 21%, and had the other sign for 6. In the projected form, second variation came within 10% of self-consistent runs for 56 of the 58 of those that had both."}, "notes": ["Spin–orbit coupling is added to the collinear state by second variation. In r²SCAN the spin moments within atomic spheres are Mn ±4.60 μB. This calculation leaves out the U, so its moments and gap differ from the ground state's. Without spin–orbit coupling, and on a rough k-mesh, the gap is about 2.9 eV.", "The anisotropy is for 0 K, and includes the dipolar energy. We haven't tested the orbital moments against measurements.", "The remaining notes are on the crystal's structure and ground state.", "In our tests on five chlorides and bromides, the gap in r²SCAN with a U was up to 1.5 eV too narrow.", "With spin–orbit coupling a gap in r²SCAN+U+rVV10 is usually too narrow, so it needn't be nearer the real one than the gap without.", "r²SCAN+U+rVV10 can choose the wrong magnetic order, or give one to a crystal that really has none."], "caution": "The crystal's structure or ground state is in some doubt; see the notes after the results.", "structure": {"cell": {"a": 8.782, "c": 20.956}, "sites": [["Ca", "9d", 0.5, 0, 0.5], ["Mn", "3b", 0, 0, 0.5], ["I", "6c", 0, 0, 0.252], ["I", "18h", 0.1581, 0.8419, 0.5824]], "relaxed_in": "r²SCAN+U+rVV10 (U = 1.7 eV on Mn)", "starting_structure": "a calculated one from the Alexandria database"}, "values": {"anisotropy_constant_MJ_per_m3": 0.0063, "anisotropy_energy_meV_per_magnetic_atom": 0.018, "easy_axis": "[−0.07 0.07 1]", "hard_axis": "[1 −1 0.04]", "direction_is_clear_of_the_known_error": false, "orbital_moments_μB": {"spins along [−0.07 0.07 1]": {"Mn": 0.026}, "spins along [110]": {"Mn": 0.026}}}, "ground_state": {"method": "r²SCAN+U+rVV10", "program": "dft", "energy_above_hull_meV_per_atom": 12, "magnetic_order": "antiferromagnetic"}, "notes_on_the_results": {"notes": ["In the calculated order, spins are opposed in 2/3 of the Mn–Mn pairs at 8.63 Å and in 2/3 at 8.78 Å. The real crystal's pattern can be another.", "The easiest direction comes out as [−0.07 0.07 1]. Spins along [110] cost 0.0182 meV per magnetic atom more, and along [1 −1 0.04], the hardest, 0.0193. The barrier between the first two is K = 0.0063 MJ/m³, to within about 0.0001 from the k-points and their smearing. K is less than semilocal functionals usually miss by in an insulator, so which direction is easier isn't settled.", "In meV per magnetic atom, the energy along [110] less that along [−0.07 0.07 1] is made of +0.0208 from spin–orbit coupling in second variation and −0.0025 from the dipolar fields between the atoms (without a sample's shape). Half the change in each element's spin–orbit energy is Ca +0.0002, Mn +0.0057, I +0.0140. That splits what two elements cause together equally between them, and would add up to the first part if second order were exact.", "Orbital moments are means over a site's atoms, projected on orthogonalised (Löwdin) atomic orbitals, in second variation, and positive where parallel to the atom's spin.", "The dipolar part is summed over the spin density of the run without spin–orbit coupling. It leaves out each atom's field on itself, taking an atom to be all the points that lie nearest to it.", "In its projected form, r²SCAN sees the spin density only along the direction that is being tested, so a tilt of the spins away from that direction has no exchange field.", "The finest k-mesh has 96 points, with a smearing of 0.05 eV. The directions are compared by their free energies at that smearing. The PAW data and the cutoff, of 528 eV, are the defaults of the DFT code.", "The remaining notes are on the crystal's structure and ground state.", "The crystal's relaxation began in space group C2/m with 12 atoms in the primitive cell, and ended within 0.03 Å of the higher symmetry of space group R-3m.", "The spins lie 8.6 Å or more apart and hardly couple, so they would be paramagnetic at all but the lowest temperatures.", "The ground state's band edges weren't searched for again with spin–orbit coupling, so its gap with that may be too wide."]}, "run_times": {"this_property": ["r²SCAN single point (24 atoms, 12 k-points, spin-polarised): 10 s on 16 vCPUs (Intel Xeon).", "NumPy and SciPy, dipolar sum over the spin density: 12 s on 16 vCPUs (Intel Xeon).", "r²SCAN single point with force-theorem magnetic anisotropy, continued from the converged state, 2 runs (24 atoms, 12 k-points, spin-polarised): 40 s and 1.9 min (96-point k-mesh for the non-self-consistent bands) on 16 vCPUs (Intel Xeon).", "Together these used 46 vCPU-minutes."]}}